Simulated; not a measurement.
{"formula": "Fe(H2PO4)3", "space_group": "R-3c", "property": "magnetocrystalline anisotropy and orbital moments", "method": {"name": "r²SCAN with spin–orbit coupling, in the projected form, by second variation, without the spins' canting", "program": "dft", "known_error": "On insulators with first-row d³ or high-spin d⁵ ions in our tests, it missed the measured anisotropy by up to 0.35 meV per magnetic atom. On eight of those in the DFT code, second variation missed by up to 0.13 meV, which was half of that crystal's measured value, and gave the wrong sign for one with a tiny anisotropy. r²SCAN has no unique form for spins that can tilt. On 60 random magnets with small cells, in the DFT code but with older PAW data and coarser k-meshes, the spin–orbit part in its multicollinear form, which we trust less, differed from the projected form's by a median of 21%, and had the other sign for 6."}, "notes": ["In the calculated order, spins are opposed in all of the Fe–Fe pairs at 6.46 Å and in none at 9.04 Å. The real crystal's pattern can be another.", "The anisotropy is for 0 K, and includes the dipolar energy. We haven't tested the orbital moments against measurements.", "An element's sites are numbered as they come in the structure.", "The remaining notes are on the crystal's structure and ground state.", "In our tests on oxides, the gap in r²SCAN with a U missed measured ones by 0.5 eV on average, and was about as often too wide as too narrow.", "r²SCAN+U can choose the wrong magnetic order, or give one to a crystal that really has none."], "caution": "Some of these results are doubtful; see the notes after them.", "values": {"anisotropy_constant_MJ_per_m3": -0.036, "anisotropy_energy_meV_per_magnetic_atom": -0.061, "easy_plane_at_right_angles_to": "c", "direction_is_clear_of_the_known_error": false, "orbital_moments_μB": {"spins along c": {"Fe": 0.012}, "spins along a": {"Fe": 0.014}}}, "structure": {"cell": {"a": 9.043, "c": 22.833}, "sites": [["Fe", "6b", 0, 0, 0], ["H", "36f", 0.1398, 0.2626, 0.386], ["P", "18e", 0.4537, 0, 0.25], ["O", "36f", 0.0634, 0.4235, 0.5369], ["O", "36f", 0.0546, 0.2017, 0.0516]], "relaxed_in": "r²SCAN+U (U = 2.5 eV on Fe)", "starting_structure": "a calculated one from the Materials Project"}, "ground_state": {"method": "r²SCAN+U", "program": "dft", "energy_above_hull_meV_per_atom": 22, "magnetic_order": "antiferromagnetic"}, "notes_on_the_results": {"notes": ["Spin–orbit coupling is added to the collinear state by second variation. In r²SCAN the spin moments within atomic spheres are Fe ±4.03, O2 ±0.07 μB. This calculation leaves out the U, so its moments and gap differ from the ground state's. Without spin–orbit coupling, and on a rough k-mesh, the gap is about 2.5 eV.", "The spins come out lying in the plane at right angles to c. Along c they cost 0.061 meV per magnetic atom more, so K = −0.0365 MJ/m³. In our tests on insulators semilocal functionals have missed by as much as this K, so which direction is easiest is in some doubt.", "In meV per magnetic atom, the energy along a less that along c is made of −0.061 from spin–orbit coupling in second variation and +0.000 from the dipolar fields between the atoms (without a sample's shape). Half the change in each element's spin–orbit energy is Fe −0.040, H +0.000, P −0.003, O −0.016. That splits what two elements cause together equally between them, and would add up to the first part if second order were exact.", "Orbital moments are means over a site's atoms, projected on orthogonalised (Löwdin) atomic orbitals, in second variation, and positive where parallel to the atom's spin.", "The dipolar part is summed over the spin density of the run without spin–orbit coupling. It leaves out each atom's field on itself, taking an atom to be all the points that lie nearest to it. With touching spheres as the atoms, it would be −0.002 meV per magnetic atom, in place of +0.000.", "In its projected form, r²SCAN sees the spin density only along the direction that is being tested, so a tilt of the spins away from that direction has no exchange field. Symmetry lets the spins cant when they lie along some of these directions. The projected form leaves out the energy of that canting, which can exceed the whole anisotropy, and reverse its sign. Second variation in the multicollinear form, which includes canting but can also give an ion a false anisotropy, above all one of spin ½, would make the whole energy along a less that along c −0.084 meV per magnetic atom, in place of −0.061.", "The finest k-mesh has 128 points, with a smearing of 0.05 eV. The directions are compared by their free energies at that smearing. The PAW data and the cutoff, of 594 eV, are the defaults of the DFT code.", "The remaining notes are on the crystal's structure and ground state.", "The crystal's relaxation moved far from the starting structure."]}, "run_times": {"this_property": ["r²SCAN single point (44 atoms, 16 k-points, spin-polarised): 23 s on 8 vCPUs (Intel Xeon).", "NumPy and SciPy, dipolar sum over the spin density: 45 s on 8 vCPUs (Intel Xeon).", "r²SCAN single point with force-theorem magnetic anisotropy, continued from the converged state, 3 runs (44 atoms, 16 k-points, spin-polarised): from 59 s to 2.8 min (128-point k-mesh for the non-self-consistent bands) on 8 vCPUs (Intel Xeon), summing to 5.8 min.", "Together these used 55 vCPU-minutes."]}}